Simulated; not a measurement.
{"reaction": "[Zn(Me-amd)2]2 → 2 Zn(Me-amd)2", "what": "Splitting the dimer of bis(N,N'-dimethylacetamidinato)zinc, in the gas", "ligands": {"Me-amd": "N,N'-dimethylacetamidinato"}, "about": "Each species is calculated as one uncharged molecule in vacuum, in its lowest form found, whatever its form in a real solid, liquid or vapour. Molecules are chosen to fill series, and some have never been made.", "series": ["Splitting the dimer of M(Me-amd)2, in the gas", "Splitting the dimer of ZnZ2, in the gas"], "method": {"program": "The DFT code, in Gaussian basis sets, with all electrons and scalar relativity (X2C).", "structures": "Shapes, conformers and spins were searched with the learned potential OrbMol-v2. The lowest few of each spin were then relaxed in PBE0-D3(BJ), which also gave the harmonic vibrations. That used x2c-TZVPPall on C and H, and the energies' basis on other atoms.", "energies": "Single points on those structures, each with a search for lower electronic states, in x2c-TZVPPall (quadruple zeta from K on) with added diffuse functions, and with no counterpoise correction. Open shells are unrestricted, and so is a singlet where that lowers it. Each species has the spin that is lowest in ωB97M-V, which is the main method. ωB97M(2) is a double hybrid.", "thermal_terms": "An ideal gas at 1 bar, of rigid rotors with PBE0-D3(BJ)'s unscaled harmonic vibrations. The entropy of modes under about 100 cm⁻¹ is damped by Grimme's formula. Only one conformer counts, so entropies and free energies of floppy molecules are rough. All the methods share these terms, and the spin–orbit shift.", "charges_and_bond_orders": "Intrinsic charges and spin populations come from the DFT code's own form of intrinsic atomic orbitals, and bond orders are Wiberg–Mayer indices in similar orbitals.", "spin_orbit_coupling": "Only degenerate radicals' first-order lowering is counted, from their PBE0 orbitals, or for a free atom from the DFT code's built-in PBE atom."}, "check_against_measurements": "This reaction counts as unchecked, as the check had too few cases like it. On 20 measured enthalpies of splitting dimers (halides of Li, Na, K, Al, Ga, In, Sn and Fe, and Al2Me6), ωB97M-V is off by a mean of 5 kJ/mol (3.1%), and passes the marks that were set beforehand.", "check_of_the_search": "Of 139 random reactions that were searched again, with 2.5 times the effort and other random starts, 0 of 263 species and 2 of 32 saddles came out over 4 kJ/mol lower. The largest fall in a barrier was 41 kJ/mol (13%). The reaction enthalpies moved by a mean of 0.1 kJ/mol (0.04%). That leaves out 1 whose repeat hadn't ended.", "products_less_reactants": {"enthalpy_at_298_K_kJ_per_mol": {"ωB97M-V": 139.0, "PBE0-D3(BJ)": 132.4, "r²SCAN-D4": 141.0, "ωB97M(2)": 141.1}, "agreement": "The 4 values agree on its sign. They span 9 kJ/mol, or 6% of ωB97M-V's.", "its_parts_kJ_per_mol": {"ωB97M-V electronic energy": 146.9, "spin–orbit shift": 0.0, "PBE0-D3(BJ) zero-point energy": -10.6, "heating to 298 K": 2.7}, "PBE0-D3(BJ)_entropy_at_298_K_J_per_mol_K": 221, "ωB97M-V_Gibbs_energy_at_1_bar_kJ_per_mol": {"298 K": 73, "500 K": 28, "700 K": -16}, "D3(BJ)_dispersion's_part_of_PBE0's_value_kJ_per_mol": 58.3}, "ceilings_on_the_rate": {"method": "A rough ceiling, as no path was searched: the equilibrium constant, times the rate at which the two products would rejoin if every collision of hard spheres 5 Å across did so, and at most kT/h. A barrier to rejoining, a change of spin or the need to line up makes the real rate lower, perhaps by powers of ten. It's the forward rate alone, in the high-pressure limit, so a small molecule at a reactor's pressure can be far slower, and a surface far faster. The rates aren't checked against measurements, and an error of 10 kJ/mol changes one 8-fold at 300 °C. The methods share their entropies, whose error can be tenfold too, and isn't in the spread.", "200 °C": {"log10_of_the_rate_per_s": {"ωB97M-V": 5.5, "PBE0-D3(BJ)": 6.2, "r²SCAN-D4": 5.3, "ωB97M(2)": 5.3}, "spread_across_methods_in_powers_of_ten": 1.0, "in_ωB97M-V": {"set_by": "the products' parting", "ΔH_kJ_per_mol": 137, "log10_of_the_prefactor_of_exp(−ΔH/RT)_per_s": 20.6}}, "300 °C": {"log10_of_the_rate_per_s": {"ωB97M-V": 8.1, "PBE0-D3(BJ)": 8.7, "r²SCAN-D4": 7.9, "ωB97M(2)": 7.9}, "spread_across_methods_in_powers_of_ten": 0.8, "in_ωB97M-V": {"set_by": "the products' parting", "ΔH_kJ_per_mol": 136, "log10_of_the_prefactor_of_exp(−ΔH/RT)_per_s": 20.5}}, "400 °C": {"log10_of_the_rate_per_s": {"ωB97M-V": 9.9, "PBE0-D3(BJ)": 10.4, "r²SCAN-D4": 9.8, "ωB97M(2)": 9.8}, "spread_across_methods_in_powers_of_ten": 0.7, "in_ωB97M-V": {"set_by": "the products' parting", "ΔH_kJ_per_mol": 134, "log10_of_the_prefactor_of_exp(−ΔH/RT)_per_s": 20.3}}}, "species": [{"species": "[Zn(Me-amd)2]2", "name": "bis(N,N'-dimethylacetamidinato)zinc dimer", "formula": "C16H36N8Zn2", "spin": "singlet", "starts_relaxed": {"by the learned potential": 80, "by DFT, until clearly higher": 2}, "in_PBE0-D3(BJ)": {"bonds_to_the_centre": [{"ligand": "Me-amd", "count": 2, "binds": "bridging", "distances_Å": {"Zn–N": [1.969, 1.977]}, "sum_of_those_bonds'_orders": 0.55, "ligand's_intrinsic_charge_e": -0.67}, {"ligand": "Me-amd", "count": 2, "binds": "by 2 of its 2 possible donor atoms", "distances_Å": {"Zn–N": [2.04, 2.079]}, "sum_of_those_bonds'_orders": 0.44, "ligand's_intrinsic_charge_e": -0.74}], "angles_degrees": {"N–Zn–N": [65, 111, 112, 113, 118, 124]}, "distance_between_the_centres_Å": 2.903, "bond_order_between_the_centres": 0.0, "centre's_charge_e": {"intrinsic": 1.42, "Bader": 1.2}, "dipole_moment_D": 0.93, "highest_filled_level_eV": -5.12, "orbital_gap_eV": 4.81, "zero_point_energy_kJ_per_mol": 1382.8, "entropy_at_298_K_J_per_mol_K": 918, "strongest_harmonic_infrared_bands_[cm⁻¹,km/mol]": [[1436, 372], [1614, 349], [1636, 1468], [2965, 323], [2993, 377]], "atoms_Å": "Zn 0.000 0.000 0.000; C -3.769 -1.583 1.748; N -2.379 -1.247 1.523; C -1.807 -0.283 2.226; C -2.489 0.307 3.429; N -0.627 0.180 1.866; C 0.048 1.149 2.696; H -3.945 -2.083 2.709; H -4.083 -2.279 0.970; H -4.426 -0.709 1.695; H -1.802 0.323 4.276; H -3.377 -0.246 3.717; H -2.774 1.343 3.232; H 0.984 1.434 2.217; H 0.298 0.754 3.689; H -0.531 2.070 2.839; C -2.663 0.523 -1.882; N -1.340 0.710 -1.365; C -0.645 1.822 -1.523; C -1.075 2.966 -2.386; N 0.484 1.842 -0.833; C 1.398 2.942 -0.920; H -3.394 1.221 -1.452; H -2.992 -0.486 -1.632; H -2.718 0.618 -2.975; H -1.231 3.859 -1.775; H -1.995 2.750 -2.925; H -0.293 3.209 -3.108; H 0.956 3.899 -0.608; H 1.805 3.091 -1.931; H 2.248 2.755 -0.262; Zn -1.364 -2.527 0.424; C 2.408 -0.942 -1.319; N 1.373 -1.354 -0.396; C 1.515 -2.467 0.307; C 2.834 -3.185 0.362; N 0.487 -2.963 0.964; C 0.669 -4.108 1.825; H 3.322 -0.595 -0.820; H 2.032 -0.103 -1.904; H 2.686 -1.736 -2.020; H 3.100 -3.397 1.399; H 3.639 -2.613 -0.090; H 2.762 -4.147 -0.150; H -0.295 -4.389 2.249; H 1.345 -3.903 2.663; H 1.052 -4.988 1.294; C -3.181 -5.381 0.520; N -2.477 -4.237 0.023; C -2.353 -4.007 -1.275; C -2.880 -4.955 -2.308; N -1.722 -2.882 -1.553; C -1.331 -2.500 -2.878; H -4.243 -5.397 0.236; H -3.146 -5.378 1.610; H -2.746 -6.335 0.189; H -3.942 -5.143 -2.140; H -2.370 -5.918 -2.227; H -2.746 -4.575 -3.317; H -2.180 -2.408 -3.569; H -0.610 -3.195 -3.329; H -0.852 -1.522 -2.828"}}, {"species": "Zn(Me-amd)2", "name": "bis(N,N'-dimethylacetamidinato)zinc", "formula": "C8H18N4Zn", "spin": "singlet", "starts_relaxed": {"by the learned potential": 32, "by DFT, until clearly higher": 1}, "in_PBE0-D3(BJ)": {"bonds_to_the_centre": [{"ligand": "Me-amd", "count": 2, "binds": "by 2 of its 2 possible donor atoms", "distances_Å": {"Zn–N": [2.025, 2.028]}, "sum_of_those_bonds'_orders": 0.49, "ligand's_intrinsic_charge_e": -0.71}], "angles_degrees": {"N–Zn–N": [66, 134, 135]}, "centre's_charge_e": {"intrinsic": 1.41, "Bader": 1.22}, "dipole_moment_D": 0.01, "highest_filled_level_eV": -5.41, "orbital_gap_eV": 5.17, "zero_point_energy_kJ_per_mol": 686.1, "entropy_at_298_K_J_per_mol_K": 570, "strongest_harmonic_infrared_bands_[cm⁻¹,km/mol]": [[1276, 144], [1434, 288], [1562, 118], [1603, 1030], [2980, 467]], "atoms_Å": "Zn 0.000 0.000 0.000; C -1.609 2.250 1.828; N -0.543 1.430 1.331; C 0.689 1.471 1.806; C 1.141 2.363 2.917; N 1.508 0.630 1.196; C 2.890 0.511 1.557; H -1.417 3.325 1.711; H -2.516 2.027 1.267; H -1.835 2.067 2.887; H 1.938 3.023 2.566; H 0.330 2.973 3.309; H 1.558 1.766 3.730; H 3.447 1.450 1.436; H 3.365 -0.228 0.912; H 3.036 0.176 2.593; C -1.223 -3.083 -0.057; N -0.751 -1.811 -0.521; C -0.703 -1.475 -1.798; C -1.126 -2.360 -2.925; N -0.235 -0.253 -1.994; C -0.096 0.313 -3.303; H -0.626 -3.926 -0.430; H -2.271 -3.276 -0.322; H -1.161 -3.106 1.031; H -1.483 -3.326 -2.577; H -1.919 -1.880 -3.502; H -0.289 -2.521 -3.608; H 0.302 1.323 -3.215; H -1.051 0.387 -3.842; H 0.596 -0.251 -3.943"}}], "notes_on_the_results": {"remarks": ["The dimer is bridged by 2 Me-amd."]}, "run_times": ["search over shapes, conformers and spins, with the learned potential OrbMol-v2, 2 runs (31 to 62 atoms): 290 to 2,341 s each on 4 vCPUs (AMD EPYC).", "PBE0-D3(BJ) relaxations and vibrations, in the DFT code (62 atoms): 1,981 s on 32 vCPUs (AMD EPYC).", "single points in four functionals, with PBE0's charges and bond orders, in the DFT code (62 atoms): 695 s on 32 vCPUs (AMD EPYC).", "PBE0-D3(BJ) relaxations and vibrations, in the DFT code (31 atoms): 352 s on 16 vCPUs (AMD EPYC).", "single points in four functionals, with PBE0's charges and bond orders, in the DFT code (31 atoms): 222 s on 16 vCPUs (AMD EPYC)."]}